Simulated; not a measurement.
{"formula": "RuO2", "space_group": "Pa-3", "property": "relaxed structure and ground state", "method": {"name": "AM05", "program": "VASP 6.6.1", "in_general": "The crystal is relaxed with density functional theory in VASP, a plane-wave PAW code, using AM05, a GGA functional, with spin. DFT starts from a learned potential's guess (PET-MAD or PET-OMat) where that lies near the starting structure, and from the starting structure too where the guess goes far. A few collinear magnetic orders are tried wherever a moment survives, and the relaxation keeps the starting symmetry unless such an order lowers it. All this is at 0 K, for perfectly ordered crystals, without zero-point energy, spin–orbit coupling, a Hubbard U or long-range dispersion forces. VASP gives the energies, forces and stresses, and our own optimiser moves the atoms and the cell, with the stress corrected for the finite cutoff."}, "values": {"volume_Å3_per_atom": 9.3, "density_g_per_cm3": 7.92, "band_gap_eV": 0.0, "magnetic_order": "none"}, "structure": {"cell": {"a": 4.815}, "sites": [["Ru", "4a", 0, 0, 0], ["O", "8c", 0.3508, 0.3508, 0.3508]], "relaxed_in": "AM05", "starting_structure": "a calculated one from the Materials Project", "before_relaxation": {"space_group": "Pa-3", "cell": {"a": 4.842}, "sites": [["Ru", "4a", 0, 0, 0], ["O", "8c", 0.3509, 0.3509, 0.3509]]}}, "notes_on_the_results": {"notes": ["Relaxed RuO₂: space group Pa-3, 12 atoms in the primitive cell, 9.30 Å³ per atom, 7.92 g/cm³", "Neighbours: Ru has 6 O at 1.97 Å [RuO₆ octahedron, angles 82 to 98°]. O has 3 Ru at 1.97 Å. The shortest Ru–Ru distance is 3.40 Å.", "Elemental O couldn't be calculated in AM05, so there is no formation energy.", "Magnetism: no moments. No lower state came from starting with parallel or opposed spins.", "Band gap (AM05): none, so it is a metal. The density of states at the Fermi level, averaged over about 0.1 eV, is 0.46 per eV per atom."]}, "run_times": {"this_calculation": ["VASP, AM05 single point, 5 runs (12 atoms): from 19 s (128 k-points, light settings) to 2.5 min (54 k-points, spin-polarised, light settings) on 16 vCPUs, summing to 5.4 min.", "VASP, AM05 single point, 3 runs (24 atoms, spin-polarised, light settings): from 79 s (4×4×4 k-mesh) to 2.3 min (64 k-points) on 32 vCPUs, summing to 5.2 min.", "The learned potential PET-OMat, finite-difference Hessian to precondition DFT's relaxation (12 atoms): 11 s on 4 vCPUs (Intel Xeon).", "VASP, AM05 relaxation (12 atoms, 250 k-points, 3 steps): 8.5 min on 16 vCPUs (AMD EPYC).", "VASP, AM05 single point with band energies (12 atoms, 432 k-points, bands at 69 k-points): 87 s on 16 vCPUs (AMD EPYC).", "Together these used 6.9 vCPU-hours."]}}